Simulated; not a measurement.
{"formula": "Na4Yb2SiP4", "space_group": "Cc", "property": "electric field gradients and quadrupole couplings", "method": {"name": "r²SCAN", "program": "dft", "known_error": "In our tests on 74 crystals, 83 quadrupole couplings of various elements lay typically 10% from the measured ones, and within 25% four times in five, though small ones can be far off."}, "notes": ["The gradients are for atoms at rest. Vzz is the tensor's principal value of largest size. A coupling is the size of eQVzz/h, for the isotope's tabulated quadrupole moment Q (Stone, IAEA, INDC(NDS)-0833, 2021). A site's number counts its element's sites in the structure's order.", "Spin–orbit coupling is left out, which can move the gradients at and beside Yb. In our tests it moved some heavy elements' by next to nothing, and Bi's in Bi₂Se₃ by over half.", "At Si, P1, P2, P3 and P4, a coarser mesh of k-points may change the gradient by up to a quarter, or by 0.04 × 10²¹ V/m² where it is small.", "The remaining notes are on the crystal's structure and ground state.", "r²SCAN binds trivalent Yb too weakly, by about 0.6 eV for each Yb atom beyond its usual error, and divalent YbCl₂ by 0.4, in our tests against measurement.", "r²SCAN puts ytterbium's filled 4f states too high, which often closes a gap."], "caution": "Some of these results are doubtful; see the notes after them.", "structure": {"cell": {"a": 9.115, "b": 15.656, "c": 6.853, "beta": 92.83}, "sites": [["Na", "4a", 0, 0.0711, 0], ["Na", "4a", 0.086, 0.2345, 0.7168], ["Na", "4a", 0.0927, 0.4262, 0.5591], ["Na", "4a", 0.3002, 0.3572, 0.0308], ["Yb", "4a", 0.0045, 0.2631, 0.2189], ["Yb", "4a", 0.2912, 0.0234, 0.7111], ["Si", "4a", 0.2984, 0.1657, 0.329], ["P", "4a", 0.0894, 0.0959, 0.4139], ["P", "4a", 0.2908, 0.3017, 0.4328], ["P", "4a", 0.3023, 0.16, 0.9934], ["P", "4a", 0.4979, 0.0941, 0.4584]], "relaxed_in": "r²SCAN", "starting_structure": "a guess, made by putting other elements into another crystal's structure, and relaxing or resizing it with learned potentials"}, "values": {"sites": {"Na1": {"Vzz_1e21_V_per_m2": -1.29, "asymmetry": 0.72, "Vzz_axis": "at 14° to its shortest bond (to P)", "isotope": "23Na", "quadrupole_coupling_size_MHz": 3.23, "highest_NQR_line_MHz": 1.75}, "Na2": {"Vzz_1e21_V_per_m2": -0.39, "asymmetry": 1.0, "isotope": "23Na", "quadrupole_coupling_size_MHz": 0.971, "highest_NQR_line_MHz": 0.561}, "Na3": {"Vzz_1e21_V_per_m2": -0.89, "asymmetry": 0.77, "Vzz_axis": "at 12° to its shortest bond (to P)", "isotope": "23Na", "quadrupole_coupling_size_MHz": 2.23, "highest_NQR_line_MHz": 1.22}, "Na4": {"Vzz_1e21_V_per_m2": 0.98, "asymmetry": 0.8, "Vzz_axis": "at 81° to its shortest bond (to P)", "isotope": "23Na", "quadrupole_coupling_size_MHz": 2.47, "highest_NQR_line_MHz": 1.36}, "Yb1": {"Vzz_1e21_V_per_m2": null}, "Yb2": {"Vzz_1e21_V_per_m2": null}, "Si": {"Vzz_1e21_V_per_m2": -1.28, "asymmetry": 0.8}, "P1": {"Vzz_1e21_V_per_m2": 5.97, "asymmetry": 0.15}, "P2": {"Vzz_1e21_V_per_m2": 6.19, "asymmetry": 0.2}, "P3": {"Vzz_1e21_V_per_m2": 4.26, "asymmetry": 0.22}, "P4": {"Vzz_1e21_V_per_m2": 6.21, "asymmetry": 0.06}}}, "ground_state": {"method": "r²SCAN", "program": "dft", "energy_above_hull_meV_per_atom": 15, "magnetic_order": "none"}, "notes_on_the_results": {"notes": ["In 10²¹ V/m², Vzz comes out as +12.2 (asymmetry 0.40) at Yb1 and −7.56 (asymmetry 0.88) at Yb2. That isn't given as a value, since the f shell may be partly filled, and this calculation can't be relied on for which of its orbitals are filled.", "Where the asymmetry is near 1, Vzz's sign and axis say little.", "The remaining notes are on the crystal's structure and ground state.", "Spin–orbit coupling takes the ground state's density of states at the Fermi level from 0.31 to 4.37 per eV per atom. So large a change may come from a sharp peak, and is then unreliable."]}, "run_times": {"this_property": ["r²SCAN single point with electric field gradients, 2 runs (22 atoms): 88 s (192 k-points) and 3.4 min (384 k-points) on 16 vCPUs (Intel Xeon)."]}}